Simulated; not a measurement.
{"formula": "RbOsO4", "space_group": "I4_1/a", "property": "refractive index and optical absorption", "method": {"name": "r²SCAN by independent particles, moved to HSE06's gap, without excitons, local fields, phonons or spin–orbit coupling", "program": "dft", "known_error": "We have no test on magnets, and in our tests on 54 other crystals with direct gaps over 1.2 eV, it missed the refractive index measured below the gap by 3% on average."}, "notes": ["Spin–orbit coupling, which is left out, may change the gap and this spectrum.", "The onsets share the error of HSE06's gap. We have no test on such magnets, and in our tests on 44 magnetic insulators of 3d metals HSE06 missed the measured gap by 0.7 eV on average.", "Coordinates of k are in the reciprocal axes of the conventional cell.", "The remaining notes are on the crystal's structure and ground state.", "r²SCAN can choose the wrong magnetic order, or give one to a crystal that really has none."], "caution": "Some of these results are doubtful; see the notes after them.", "values": {"refractive_index_at_long_wavelengths": 1.88, "electronic_permittivity": 3.52, "refractive_index_at_589_nm": 1.89, "refractive_index_at_589_nm_by_polarisation": {"across c": 1.86, "along c": 1.94}, "birefringence_at_long_wavelengths": 0.062, "birefringence_at_589_nm": 0.074, "abbe_number": null, "onset_of_direct_absorption_at_1_per_μm_eV": 1.94, "onset_above_band_gap_eV": 0.14, "onset_of_direct_absorption_at_10_per_μm_eV": 2.52, "direct_absorption_at_589_nm_per_μm": 0.03, "efficiency_of_an_ideal_solar_cell_0.5_μm_thick_by_direct_absorption_percent": 8.0}, "structure": {"origin_choice": 2, "cell": {"a": 5.934, "c": 12.884}, "sites": [["Rb", "4a", 0, 0.25, 0.125], ["Os", "4b", 0, 0.25, 0.625], ["O", "16f", 0.1226, 0.0303, 0.6946]], "relaxed_in": "r²SCAN", "starting_structure": "a calculated one, made by putting other elements into a structure from the Materials Project or the Crystallography Open Database and relaxing it with the learned potential PET-OMat"}, "ground_state": {"method": "r²SCAN", "program": "dft", "energy_above_hull_meV_per_atom": 0, "magnetic_order": "antiferromagnetic"}, "notes_on_the_results": {"notes": ["Every transition is moved up by 1.28 eV, which makes the least direct gap 1.94 eV, as in HSE06. The band gap in HSE06 is 1.80 eV, and without phonons nothing is absorbed between the two.", "The transition across r²SCAN's least direct gap, at the zone-boundary point k = (0, 0, 1), is forbidden or nearly so: its Kane energy 2|p|²/m is under 0.01 eV. No transition at that point up to 3.0 eV higher has a mean Kane energy of 1 eV.", "The polarisations' onsets lie close together: their spread, from where one reaches 1 per μm to where all do, is 0.03 eV.", "Up to 9 eV, the mean ε₂, smoothed by 0.1 eV, has 7 peaks, of which the lowest in energy and the most prominent are 1.0 at 2.6 eV, 6.5 at 5.5 eV, 3.4 at 7.1 eV and 5.0 at 8.1 eV.", "Light of 589 nm lies above the direct gap, so the index there is the real part of a complex one, which we haven't tested and which can change fast with the wavelength. The mean index rises by 0.1417 from 656 to 486 nm, for an Abbe number of 6.3, which doesn't count, since the crystal absorbs at or near those wavelengths.", "Sunlight (AM1.5G) offers 19.7 mA/cm² above the band gap of 1.80 eV, of which a film 500 nm thick on a mirror, with no reflection at its front, absorbs 5.9 by direct transitions. With only the radiative loss of a perfect absorber with that gap, a film's efficiency would be 8.0%. That is as uncertain as the absorption near the edge.", "The shift exceeds the gap that it corrects, so the strength of the absorption near the edge is uncertain. Where that absorption is strong, the index is uncertain too, even at long wavelengths. In a magnet one shift for all transitions is crude, and those within an ion's own shell, which colour many such crystals, are missing. If p, d or f levels of Os form a band edge, spin–orbit coupling mixes them, which can brighten a weak or forbidden transition, though not one that parity forbids.", "HSE06 can hold up moments and open a false gap in a compound of a 4d or 5d metal that is really a metal, as many ruthenates and molybdates are.", "The remaining notes are on the crystal's structure and ground state.", "Where a spin is spread over several atoms, as here, the gap in r²SCAN was typically about half of HSE06's in our tests."]}, "run_times": {"this_property": ["HSE06 single point with band energies (12 atoms, 32 k-points, bands at 3 k-points, spin-polarised): 49 s on 16 vCPUs (Intel Xeon).", "r²SCAN single point with independent-particle optics (12 atoms, 200 k-points, 100-point k-mesh for the optics, 104 bands, k·p interpolation between the k-points, spin-polarised): 34 s on 16 vCPUs (Intel Xeon).", "r²SCAN single point with independent-particle optics (12 atoms, 200 k-points, 1 k-point for the optics, 27 empty bands, spin-polarised): 23 s on 16 vCPUs (Intel Xeon).", "Together these used 28 vCPU-minutes."]}}